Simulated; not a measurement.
{"film": "amorphous Ga–Zn oxide (Ga:Zn = 1:1)", "defect": "an oxygen vacancy", "method": "Plane-wave PAW DFT in VASP 6.6.1, with the potentials In_d, Ga_d_GW, Zn, O and H, at 450 eV, in a periodic amorphous cell of about 72 metal atoms, made self-consistent at the one k-point (¼, ¼, ¼). Each run begins with a rough one in PBEsol, which in a charged cell gives a BRMIX warning, as it starts from neutral atoms. Every run is a single point at a structure that r²SCAN relaxed in our DFT code, in a cell that a learned potential had quenched. A defect's structure is a minimum from a search about one site. It needn't be the lowest there, nor its charge the stable one. The cell has one defect for about 100 O, and a uniform background cancels any charge. Its O are matched to the perfect film's by the least movement, which also names any vacant site, and a distance from the defect is from the nearest of that site and its H. r²SCAN and LAK are meta-GGAs, and HSE06 is a screened hybrid. A shift is a core electron's binding energy, as XPS sees it, less its element's mean in the perfect cell. An initial-state shift has no hole, and is that of the depth of r²SCAN's 1s level, for the metals too. A shift with the hole comes from the cost in total energy of taking an electron from one atom's O 1s, In 3d, Ga 2p or Zn 2p shell and out of the cell, while the valence electrons relax, without spin, and the atoms and the other core electrons are held. That cost less the 1s level's depth is set against its mean over eight O, or two atoms of that metal, drawn at random from the perfect cell, and the difference is added to the initial-state shift. A defect's cell is aligned with the perfect one on the levels of the half of the atoms that lie furthest from the defect. The atoms described are any hydroxyl's O, the nearest metal to any H on metal and, where electrons are trapped, the nearby metal or pair of metals whose spheres gain most s electrons in r²SCAN. Beside an H, those must also match the metals that hold the electrons in our DFT code. If that leaves no O or no metal, the most changed one is added, which is that within 4 Å whose 1s level the defect moves most, up or down. In, Ga and Zn count as bonded to O within 2.65, 2.35 and 2.5 Å, and to H within 2.45, 2.2 and 2.25, and H to O within 1.3.", "film's_making": "The film is modelled by 8 cubic, periodic and stoichiometric cells of 162 atoms, with no surface and no hydrogen of their own. A learned potential cooled each from a melt, at 10 K/ps from 1,900 to 700 K, at no pressure. r²SCAN relaxed the cells to zero pressure, though a cube keeps a shear stress of about 1 GPa, and aged them: it put a vacancy (neutral, and +2) or a proton at each O, or a hydride beside each metal atom, relaxed, undid that and relaxed again, and kept any form that was over 0.04 eV lower with no O–O or metal–metal bond. A wider search can still find lower ones. A sputtered or ALD film isn't made so, and its structure may differ.", "known_errors": "An initial-state shift can have the wrong sign beside a defect: in our first 450 or so defects, r²SCAN's hole added 0.4 to 1.0 eV at a hydroxyl, and took 0.3 to 1.0 eV from a metal with trapped electrons, 0.2 ± 0.1 from a hydride's metal and 0.1 ± 0.2 from an O beside a vacancy. Beside a charged defect that was alone, with no free carriers, the shifts would be roughly 0.2 eV higher for each positive charge and lower for each negative one, which can be 100% of them, and that isn't added. The few drawn atoms leave the zero of the shifts with a hole unsure by about 0.04 eV, or 8% of a shift of 0.5 eV. In five defects' cells, a cutoff of 600 eV or four k-points moved r²SCAN's shifts by at most 0.01 eV, or 2% of their mean size. Between gases, such shifts were within about 5% of those of PySCF with all electrons, though each metal had only two or three gases. No larger cell was tried, and no second code has repeated a film.", "lab_check": "Against hydroxyls' measured O 1s shifts in eight crystalline hydroxides and oxyhydroxides, r²SCAN's were 14% (0.16 eV) off on average, mostly too small, which passes our bar of 25%. LAK's and HSE06's were 12% off. In amorphous InGaZnO₄, ZnGa₂O₄ and ZnAl₂O₄, seven separations of O 1s from a metal's line, less the same in that metal's own oxide, were 92% (0.23 eV) off in r²SCAN, which misses that bar, though the sources themselves scatter by 0.1 to 0.3 eV. The shifts of metal–metal bonds in GaSe and InSe had the right sign and were 33% too small, but are too few for a test. No shift at a vacancy or a hydride was checked.", "series": "XPS shifts: oxygen vacancies in amorphous Ga–Zn oxide (Ga:Zn = 1:1)", "cell": {"name": "cell 8, site 152", "atoms_with_no_defect": "Ga36 Zn36 O90", "side_Å": 12.65, "film's_density_g/cm³": 5.17}, "charge": "0", "metals_about_the_vacant_site_in_the_perfect_film": "Ga2Zn", "atoms_within_4_Å_of_the_defect_or_described_below,_by_their_numbers_in_this_cell,_xyz_in_Å": "the vacant site: 0.00 0.00 0.00; Ga 28: -1.10 0.42 0.73; O 103: -0.86 0.82 -1.21; Zn 66: 1.02 -0.38 1.48; Ga 19: 0.54 -0.35 -1.87; O 125: 1.52 -1.70 -1.22; O 148: 2.53 0.63 0.82; O 119: -2.78 -0.28 0.59; O 115: -1.53 2.16 1.38; O 82: 1.68 1.12 -2.27; Zn 52: 2.32 1.94 -0.53; Zn 63: -2.20 0.00 -2.36; O 124: -0.87 -3.00 -0.90; O 126: 0.70 3.16 -0.42; Zn 68: -0.05 2.47 -2.16; O 80: 1.58 -2.52 1.41; Ga 17: 0.81 -3.23 -0.19; O 94: -0.64 -0.96 -3.14; Ga 12: -0.07 3.26 1.33; O 77: 1.02 -0.82 3.56; Ga 31: -3.47 -1.81 -0.20", "atoms": [{"line": "O 1s of atom 103", "is": "the most changed O within 4 Å", "neighbours_(and_how_many_O_each_metal_has)": "Ga at 1.93 Å (4 O), Zn at 1.94 Å (4 O), Ga at 2.00 Å (3 O), Zn at 2.07 Å (4 O)", "from_the_defect_Å": 1.7, "in_the_perfect_film": "Ga at 1.84 Å (4 O), Zn at 1.90 Å (4 O), Zn at 1.94 Å (4 O)", "moved_from_there_Å": 1.33, "initial-state_shift_in_r²SCAN_eV": 0.39, "of_which_the_change_from_the_perfect_film_eV": 0.7, "shift_with_the_hole_eV": {"r²SCAN": 0.26, "LAK": 0.24, "HSE06": 0.25}}, {"line": "Ga 2p of atom 28", "is": "a metal with a share of the trapped electrons", "neighbours": "O at 1.82, 1.90 and 2.00 Å; nearest metal Zn at 2.39 Å", "from_the_defect_Å": 1.39, "in_the_perfect_film": "O at 1.80, 1.83, 1.84 and 1.84 Å; nearest metal Zn at 2.91 Å", "moved_from_there_Å": 0.85, "s_electrons_gained_in_r²SCAN": 0.12, "initial-state_shift_in_r²SCAN_eV": -0.27, "of_which_the_change_from_the_perfect_film_eV": 0.2, "shift_with_the_hole_eV": {"r²SCAN": -0.7, "LAK": -0.71, "HSE06": -0.77}}, {"line": "Zn 2p of atom 66", "is": "a metal with a share of the trapped electrons", "neighbours": "O at 1.93, 2.13 and 2.21 Å; nearest metal Ga at 2.39 Å", "from_the_defect_Å": 1.84, "in_the_perfect_film": "O at 1.90, 1.94, 2.06 and 2.10 Å; nearest metal Ga at 2.81 Å", "moved_from_there_Å": 0.27, "s_electrons_gained_in_r²SCAN": 0.1, "initial-state_shift_in_r²SCAN_eV": 0.57, "of_which_the_change_from_the_perfect_film_eV": 0.47, "shift_with_the_hole_eV": {"r²SCAN": 0.06, "LAK": 0.05, "HSE06": 0.0}}], "other_atoms_within_4_Å": {"columns": "the atom (and its neighbours), its distance from the defect in Å, its initial-state shift in r²SCAN, and the change in that from the perfect film, in eV", "rows": ["Ga 19 (4 O) 1.98 0.18 0.53", "O 125 (Ga2Zn) 2.59 -0.42 0.26", "O 148 (GaZn2) 2.73 -0.37 0.19", "O 119 (Ga2Zn) 2.86 -0.46 -0.01", "O 115 (Ga3) 2.98 -0.05 -0.20", "O 82 (Ga2Zn2, was Ga2Zn) 3.04 0.60 0.58", "Zn 52 (4 O) 3.07 0.16 0.36", "Zn 63 (4 O) 3.23 0.30 0.40", "O 124 (Ga2Zn) 3.25 -0.64 0.06", "O 126 (GaZn3) 3.27 0.30 0.15", "Zn 68 (4 O) 3.28 0.83 0.44", "O 80 (Ga2Zn2) 3.29 0.38 -0.11", "Ga 17 (5 O) 3.33 -0.08 0.14", "O 94 (Ga2Zn2) 3.35 -0.38 -0.18", "Ga 12 (4 O) 3.52 -0.25 0.04", "O 77 (GaZn3) 3.79 0.15 -0.23", "Ga 31 (4 O) 3.92 -0.38 0.03"]}, "initial-state_shifts_in_r²SCAN_of_the_cell's_89_O": {"mean_change_from_the_perfect_film_of_the_11_within_4_Å_eV": 0.11, "greatest_eV": {"here": 1.16, "at_the_same_sites_in_the_perfect_film": 1.09}, "number_over_+0.8_eV": {"here": 2, "at_the_same_sites_in_the_perfect_film": 2}}, "mean_seconds_for_one_hole_on_16_vCPUs,_with_the_last_two_starting_from_r²SCAN's_orbitals": {"the start in PBEsol": 219, "r²SCAN": 268, "LAK": 276, "HSE06": 2290}, "run_times": ["r²SCAN ground state, with core levels and field gradients, in VASP, 2 runs (161 to 162 atoms): 541 to 551 s each on 16 vCPUs (AMD EPYC).", "single points with a core hole in r²SCAN, then LAK, then HSE06, in VASP, 3 runs (161 atoms): 2,250 to 3,577 s each on 16 vCPUs (AMD EPYC, Intel Xeon).", "LAK ground state, with core levels and field gradients, in VASP (161 atoms): 845 s on 16 vCPUs (Intel Xeon).", "HSE06 ground state, with core levels and field gradients, in VASP (161 atoms): 3,995 s on 16 vCPUs (AMD EPYC)."]}